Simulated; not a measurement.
{"material": "amorphous Hf₄₀Zr₂₆Al₁₈Ta₁₆ oxide", "family": "amorphous high-κ oxides", "design": {"base": "Hf", "second": "Ta", "second_percent": 16, "third": "Al", "third_percent": 18, "fourth": "Zr", "fourth_percent": 26, "nitrogen": 0}, "nominal_atomic_percent": {"Al": 6.02, "Hf": 13.38, "O": 66.56, "Ta": 5.35, "Zr": 8.7}, "method": "One cell of this glass, which learned potentials quenched from the melt and DFT then relaxed. One cell's values scatter about the glass's. Springs kept the hot anions from pairing. So fast a quench leaves more disorder than a real glass has, and the composition may really crystallise or unmix. VASP then calculated the cells in r²SCAN+rVV10 at one k-point, without spin. A cell counts as relaxed if no force is over 0.15 eV/Å. A learned potential proposes how the ions follow a strain or a field, and directions in which it slides are pinned. That can leave one cell's modulus a fifth too high. The moduli are Voigt's averages, an upper bound. Neighbours are counted within 1.32 times the cation's usual distance to its three nearest anions, and their means are over the cations. The mean bond length averages each kind of bond's median. The formation energy is from the elements' crystals and molecules, whose runs had their own cutoff and k-meshes, with no correction. The electrons' responses are plain r²SCAN's. The spectrum is of independent electrons on a finer mesh, with the empty bands raised by HSE06's shift. Tauc's line is fitted where α is 30,000 to 200,000 per cm, and no gap is given where it ends well below the cells' lowest transitions. The index is at 633 nm, from ε∞ in a finite field, with that spectrum's dispersion.", "check_against_measurements": {"summary": "Against measurements on dense films and bulk glasses of oxides and oxynitrides, this method's mean error, and its root-mean-square error in a change, were: density 1% low and 5% (45 cases); Young's modulus 18% low and 21% (29 cases); index 1% high and 3% (34 cases); dielectric constant κ 3% low and 37% (76 cases); Tauc gap 13% low and 23% (31 cases, and 1 with no value). Over amorphous materials of all sorts, they were 1% high and 2% for 50 bond lengths, and 1% high and 13% for 53 coordination numbers. No formation energy or thermal conductivity was compared.", "properties": {"density": {"bar": "met", "least_change_taken_as_resolved": "12%"}, "Young's modulus": {"bar": "missed, with an error in a change of 21% (23% among films), against a bar of 11% and 64% for predicting no change", "least_change_taken_as_resolved": "26%"}, "refractive index": {"bar": "missed, with an error in a change of 4.1% among films, against a bar of 3.5% and 19% for predicting no change", "least_change_taken_as_resolved": "7%"}, "dielectric constant κ": {"bar": "missed, with an error in a change of 37% (45% among films), against a bar of 15% and 90% for predicting no change", "least_change_taken_as_resolved": "57%"}, "Tauc gap": {"bar": "missed, with an error in a change of 23%, against a bar of 9% and 39% for predicting no change", "least_change_taken_as_resolved": "26%"}, "mean bond length": {"bar": "missed, with an error in a change of 2.7% among films, against a bar of 2% and 22% for predicting no change", "least_change_taken_as_resolved": "4%"}, "mean coordination number": {"bar": "missed, with an error in a change of 13% (15% among films), against a bar of 10% and 69% for predicting no change", "least_change_taken_as_resolved": "17%"}}}, "atoms_in_the_cell": {"Al": 6, "Hf": 13, "O": 68, "Ta": 6, "Zr": 9}, "density_g_per_cm3": 7.436, "youngs_modulus_gpa": 153.249, "mean_coordination": 6.206, "mean_bond_length_angstrom": 2.06, "formation_energy_ev_per_atom": -3.497, "static_dielectric_constant": 18.648, "refractive_index": 2.094, "tauc_gap_ev": 5.048, "bulk_modulus_gpa": 135.132, "shear_modulus_gpa": 58.448, "electronic_dielectric_constant": 4.246, "hse06_gap_between_levels_at_gamma_ev": 4.907, "failures": [], "structure_from_the_learned_potential": {"cubic_cell_side_angstrom": 10.72, "positions_angstrom": {"Al": [[0.213, 2.643, 5.275], [0.599, 2.659, 2.343], [8.454, 2.363, 6.678], [6.904, 3.346, 4.232], [3.357, 7.951, 4.691], [2.456, 7.667, 1.134]], "Hf": [[2.806, 7.293, 7.93], [2.501, 0.175, 6.562], [4.781, 5.232, 5.291], [5.755, 10.647, 3.855], [7.799, 4.327, 8.993], [2.763, 3.74, 7.745], [3.446, 2.38, 3.901], [10.711, 6.172, 0.17], [5.116, 5.808, 10.477], [10.541, 3.028, 10.155], [5.48, 1.981, 6.959], [5.628, 2.449, 1.078], [10.427, 8.015, 5.124]], "O": [[8.371, 0.748, 7.624], [1.794, 2.929, 9.329], [4.866, 8.802, 3.772], [4.199, 7.141, 1.103], [9.25, 8.681, 6.816], [7.059, 8.939, 9.112], [3.442, 1.747, 7.416], [4.467, 7.349, 9.115], [1.934, 5.587, 7.285], [1.494, 6.398, 1.92], [10.325, 6.104, 5.813], [6.676, 3.855, 10.65], [8.677, 5.613, 7.602], [2.29, 9.243, 1.964], [0.399, 9.92, 5.554], [6.21, 6.4, 4.204], [10.535, 1.077, 2.923], [2.767, 9.634, 4.926], [0.285, 5.154, 9.06], [4.634, 3.944, 7.016], [9.699, 3.075, 1.605], [0.985, 3.358, 6.719], [3.541, 4.722, 9.522], [4.942, 1.216, 2.64], [9.317, 3.801, 5.89], [5.143, 3.58, 3.922], [0.899, 0.513, 7.706], [1.584, 7.264, 4.606], [8.779, 7.446, 4.142], [9.151, 4.648, 10.497], [7.101, 7.237, 6.609], [6.656, 4.516, 5.708], [9.549, 3.241, 8.291], [0.984, 4.416, 0.583], [2.502, 0.958, 2.7], [6.696, 0.996, 0.325], [7.208, 2.689, 2.425], [9.226, 6.342, 1.621], [6.397, 5.87, 1.474], [4.619, 0.958, 5.27], [10.49, 9.024, 3.274], [3.481, 9.414, 7.656], [8.107, 4.602, 3.637], [9.795, 1.382, 5.829], [5.818, 0.482, 8.323], [3.836, 1.913, 0.167], [10.636, 8.237, 0.694], [9.147, 1.58, 10.386], [7.06, 2.893, 7.87], [2.958, 4.194, 4.949], [3.914, 7.046, 6.173], [1.249, 1.974, 0.748], [1.467, 10.237, 10.14], [7.619, 0.079, 3.328], [6.897, 8.376, 2.142], [8.709, 10.047, 0.891], [6.842, 6.157, 9.276], [9.684, 9.967, 9.003], [7.043, 1.989, 5.44], [4.249, 9.91, 10.7], [9.601, 7.335, 9.358], [0.46, 3.71, 3.85], [1.776, 1.508, 5.015], [3.764, 6.403, 3.657], [1.064, 8.341, 7.875], [1.841, 7.344, 10.133], [2.452, 3.495, 2.413], [4.401, 4.236, 1.011]], "Ta": [[2.715, 3.538, 0.305], [8.009, 7.511, 8.183], [10.573, 4.834, 7.277], [5.564, 7.211, 2.656], [0.38, 8.841, 9.614], [10.003, 10.549, 7.061]], "Zr": [[8.678, 1.097, 1.879], [8.109, 4.582, 1.62], [1.268, 10.367, 3.612], [2.717, 0.23, 0.765], [1.81, 5.399, 3.662], [8.978, 8.362, 2.097], [8.142, 5.818, 5.333], [4.976, 9.439, 9.009], [7.87, 0.221, 9.589]]}}, "structure_relaxed_by_dft": {"cubic_cell_side_angstrom": 10.694, "positions_angstrom": {"Al": [[0.199, 2.633, 5.249], [0.601, 2.671, 2.331], [8.428, 2.334, 6.654], [6.888, 3.328, 4.212], [3.361, 7.942, 4.685], [2.44, 7.643, 1.131]], "Hf": [[2.789, 7.278, 7.915], [2.499, 0.18, 6.543], [4.783, 5.216, 5.29], [5.777, 10.643, 3.897], [7.783, 4.314, 8.958], [2.744, 3.728, 7.715], [3.439, 2.366, 3.902], [10.669, 6.146, 0.17], [5.11, 5.79, 10.448], [10.522, 3.019, 10.118], [5.451, 1.982, 6.951], [5.61, 2.444, 1.083], [10.405, 8.004, 5.12]], "O": [[8.341, 0.738, 7.595], [1.781, 2.924, 9.302], [4.881, 8.788, 3.788], [4.179, 7.122, 1.1], [9.213, 8.652, 6.791], [7.039, 8.919, 9.076], [3.429, 1.754, 7.429], [4.452, 7.328, 9.101], [1.899, 5.576, 7.255], [1.482, 6.383, 1.925], [10.313, 6.079, 5.764], [6.644, 3.848, 10.607], [8.663, 5.604, 7.569], [2.276, 9.212, 1.963], [0.441, 9.891, 5.559], [6.205, 6.363, 4.186], [10.526, 1.089, 2.923], [2.79, 9.625, 4.913], [0.283, 5.133, 9.044], [4.625, 3.955, 7.012], [9.677, 3.075, 1.594], [0.976, 3.329, 6.698], [3.529, 4.712, 9.494], [4.961, 1.217, 2.667], [9.298, 3.769, 5.859], [5.132, 3.577, 3.907], [0.901, 0.529, 7.703], [1.598, 7.276, 4.603], [8.759, 7.422, 4.129], [9.121, 4.639, 10.46], [7.055, 7.212, 6.58], [6.652, 4.471, 5.694], [9.525, 3.232, 8.256], [0.968, 4.403, 0.595], [2.524, 0.952, 2.694], [6.686, 1.0, 0.334], [7.189, 2.691, 2.415], [9.188, 6.329, 1.617], [6.385, 5.865, 1.462], [4.565, 0.971, 5.279], [10.458, 9.017, 3.286], [3.453, 9.383, 7.644], [8.093, 4.587, 3.62], [9.77, 1.361, 5.798], [5.791, 0.48, 8.302], [3.825, 1.914, 0.187], [10.621, 8.207, 0.704], [9.119, 1.59, 10.347], [7.043, 2.881, 7.831], [2.951, 4.183, 4.963], [3.909, 7.026, 6.166], [1.244, 1.969, 0.748], [1.46, 10.213, 10.119], [7.632, 0.074, 3.308], [6.88, 8.363, 2.132], [8.703, 10.027, 0.871], [6.832, 6.146, 9.245], [9.663, 9.953, 8.972], [7.004, 1.937, 5.401], [4.256, 9.881, 0.002], [9.574, 7.318, 9.338], [0.46, 3.715, 3.838], [1.763, 1.509, 5.006], [3.757, 6.391, 3.653], [1.04, 8.307, 7.846], [1.833, 7.32, 10.101], [2.451, 3.482, 2.41], [4.395, 4.24, 1.02]], "Ta": [[2.707, 3.536, 0.306], [7.979, 7.489, 8.15], [10.559, 4.825, 7.247], [5.537, 7.198, 2.648], [0.365, 8.813, 9.6], [9.993, 10.525, 7.047]], "Zr": [[8.669, 1.104, 1.864], [8.082, 4.571, 1.604], [1.276, 10.342, 3.605], [2.717, 0.224, 0.768], [1.799, 5.398, 3.671], [8.95, 8.351, 2.101], [8.122, 5.794, 5.3], [4.961, 9.408, 8.99], [7.845, 0.224, 9.566]]}}, "run_times": ["melt and quench on the learned potential PET-MAD-S 1.6 (with VASP's single points, to correct its pressure), 6 runs (99 to 104 atoms): 4,705 to 6,306 s each on 4 vCPUs (AMD EPYC).", "r²SCAN+rVV10 relaxation in VASP, 6 runs (99 to 104 atoms): 306 to 815 s each on 16 vCPUs (AMD EPYC, Intel Xeon).", "r²SCAN response to a field in VASP, 4 runs (99 to 104 atoms): 1,422 to 2,282 s each on 16 vCPUs (AMD EPYC, Intel Xeon).", "r²SCAN+rVV10 force constants in VASP, 4 runs (99 to 104 atoms): 561 to 750 s each on 16 vCPUs (AMD EPYC, Intel Xeon).", "r²SCAN+rVV10 elastic constants in VASP, 6 runs (99 to 104 atoms): 919 to 1,283 s each on 16 vCPUs (AMD EPYC, Intel Xeon).", "HSE06 levels in VASP, 4 runs (99 to 104 atoms): 131 to 288 s each on 16 vCPUs (AMD EPYC).", "r²SCAN optical spectrum in VASP, 4 runs (99 to 104 atoms): 530 to 1,411 s each on 16 vCPUs (AMD EPYC, Intel Xeon).", "r²SCAN response to a field in VASP (again, by damped steps, as the Born charges had missed their sum rule) (104 atoms): 3,572 s on 16 vCPUs (AMD EPYC)."]}